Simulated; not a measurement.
{"formula": "MgNiRhIn", "space_group": "F-43m", "property": "magnetic moments under pressure", "method": {"name": "r²SCAN, from cells of slightly less and more volume with the shape and atoms relaxed, at 0 K", "program": "dft", "known_error": "In our tests of r²SCAN on three strongly magnetic metals, the net moment's fall with pressure was within 12% of the measured one in two of them, but three times too small in YFe₂, and in 29 crystals whose d ln m/d ln V was 1 or more, another meta-GGA found no magnetic order in half, and typically differed by a factor of two in the rest."}, "caution": "The crystal's structure or ground state is in some doubt; see the notes after the results.", "values": {"log_moment_slope_with_log_volume": 6.49, "hydrostatic_bulk_modulus_GPa": 135}, "structure": {"cell": {"a": 6.22}, "sites": [["Mg", "4a", 0, 0, 0], ["Ni", "4c", 0.25, 0.25, 0.25], ["Rh", "4d", 0.75, 0.75, 0.75], ["In", "4b", 0.5, 0.5, 0.5]], "relaxed_in": "r²SCAN", "starting_structure": "a calculated one from the Open Quantum Materials Database"}, "ground_state": {"method": "r²SCAN", "program": "dft", "energy_above_hull_meV_per_atom": 23, "magnetic_order": "ferromagnetic", "kind_of_order_is_decided_in_this_method": false}, "notes_on_the_results": {"notes": ["With 2% less and more volume (steps of 0.02 in ln V), and the shape and atoms relaxed, in the same magnetic order, the pressure changes by +2.83 and −2.57 GPa, which is a bulk modulus of 135 GPa.", "The integral of the spin density's size, which is 0.09 μB per atom, changes by −13.51% when squeezed and by +12.47% when stretched, so d ln m/d ln V is 6.49. The net moment changes by −0.031 and +0.028 μB per formula unit.", "The remaining notes are on the crystal's structure and ground state.", "The magnetic order is undecided, since the lowest states are too close to rank with confidence. DFT often gives a metal weak moments that the real one lacks, so this one's may not be real."]}, "run_times": {"this_property": ["r²SCAN relaxation in a fixed cell, 3 runs (4 atoms, 15×15×15 k-mesh, spin-polarised, 1 step): 9 to 10 s each on 16 vCPUs (AMD EPYC), summing to 29 s."]}}